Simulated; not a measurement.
{"formula": "K2Bi(IO3)5", "space_group": "Aem2", "property": "orbital make-up of the electronic states", "method": {"name": "r²SCAN, with Löwdin's projections of the states", "program": "our DFT code", "known_error": "In our tests on 61 crystals, our DFT code and VASP agreed within 0.05 eV on a centre and 1 point on a share nine times in ten, but another choice of orbitals often changes a share by 10 to 60% of itself, and typically moves a centre by 0.1 eV, or by 0.3 for an early metal's d and 0.7 for a metal's p."}, "notes": ["Our DFT code projects the states on free atoms' orbitals, made orthogonal by Löwdin's method, and our own script averages over energy, so counts and shares are approximate.", "A shell's centre is the mean energy of the middle 80% of its filled states, over all its element's atoms, and its marks are the means around their 10% and 90% points. Its count includes its share of the bonds, so a formally empty shell has one too.", "What a shell has below the lowest energy that is counted, as in the 2s bands of N, O and F, is left out, so its count can be short.", "Energies are from the valence-band top, and states are counted down to −12 eV, or −17 for K 3p and Bi 6s. A shell may have gaps between its marks, so its centre is a mean and needn't be a level. Weight in a distant band can pull a mark far out, and the centre too.", "The shares of the highest filled and the lowest empty state are means over any states that are degenerate with them. Those within 0.3 eV can differ, since a flatter band nearby can outweigh that state.", "The rest of the states lies in shells that aren't named, such as most elements' outer s, or in no orbital, as between the atoms. Most metals' empty p shells aren't projected on, so their neighbours' counts and shares take in part of that weight.", "These states are calculated without spin–orbit coupling, which would split Bi 6p and I 5p.", "The remaining notes are on the crystal's structure and ground state.", "With spin–orbit coupling a gap in r²SCAN is usually too narrow, so it needn't be nearer the real one than the gap without."], "caution": "The crystal's structure or ground state is in some doubt; see the notes after the results.", "values": {"filled_shells": {"K 3p": {"electrons_per_atom": 6.0, "centre_eV": -11.35, "lower_mark_eV": -11.6, "upper_mark_eV": -11.1}, "Bi 6s": {"electrons_per_atom": 1.9, "centre_eV": -7.67, "lower_mark_eV": -11.2, "upper_mark_eV": -0.5}, "Bi 6p": {"electrons_per_atom": 1.2, "centre_eV": -3.99, "lower_mark_eV": -7.1, "upper_mark_eV": -1.7}, "I 5p": {"electrons_per_atom": 2.2, "centre_eV": -5.04, "lower_mark_eV": -7.4, "upper_mark_eV": -2.3}, "O 2p": {"electrons_per_atom": 5.0, "centre_eV": -2.32, "lower_mark_eV": -5.7, "upper_mark_eV": -0.7}}, "shares_within_0.3_eV_of_the_valence_band_top_percent": {"O 2p": 79, "Bi 6s": 6, "I 5p": 5, "the rest": 9}, "shares_within_0.3_eV_of_the_conduction_band_bottom_percent": {"I 5p": 49, "O 2p": 22, "Bi 6p": 13, "the rest": 16}, "shares_of_the_highest_filled_state_percent": {"O 2p": 81, "I 5p": 7, "the rest": 11}, "shares_of_the_lowest_empty_state_percent": {"I 5p": 50, "O 2p": 20, "Bi 6p": 13, "the rest": 17}}, "structure": {"cell": {"a": 8.233, "b": 23.176, "c": 8.225}, "sites": [["K", "4a", 0, 0, 0], ["K", "4c", 0.4916, 0.25, 0.0097], ["Bi", "4b", 0.5, 0, 0.4302], ["I", "4c", 0.0498, 0.25, 0.4769], ["I", "8d", 0.2432, 0.1361, 0.7809], ["I", "8d", 0.2654, 0.1055, 0.2683], ["O", "4c", 0.0968, 0.25, 0.6948], ["O", "8d", 0.0624, 0.0778, 0.2456], ["O", "8d", 0.1883, 0.192, 0.4229], ["O", "8d", 0.197, 0.1679, 0.9778], ["O", "8d", 0.286, 0.0634, 0.8538], ["O", "8d", 0.3039, 0.0794, 0.4761], ["O", "8d", 0.381, 0.0423, 0.1875], ["O", "8d", 0.4451, 0.166, 0.7566]], "relaxed_in": "r²SCAN", "starting_structure": "a measured one from the Crystallography Open Database"}, "ground_state": {"method": "r²SCAN", "program": "our DFT code", "energy_above_hull_meV_per_atom": 0, "magnetic_order": "none"}, "notes_on_the_results": {"notes": ["The highest energy at which K 3p holds most of the states is −11.10 eV, with no empty range between that and the next filled states.", "The remaining notes are on the crystal's structure and ground state.", "The ground state's band edges weren't searched for again with spin–orbit coupling, so its gap with that may be too wide.", "Without spin–orbit coupling, a wide gap in r²SCAN of an oxide of Bi is typically within about 10% of the measured edge of absorption."]}, "run_times": {"this_property": ["Our DFT code, r²SCAN single point with density of states (46 atoms, 48 k-points, 7×7×7 k-mesh for the density of states): 5.1 min on 16 vCPUs (AMD EPYC)."]}}